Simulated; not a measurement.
{"formula": "Sc3Zr2Cu3", "space_group": "Immm", "property": "relaxed structure and formation energy", "method": {"name": "r²SCAN", "program": "dft", "known_error": "On alloys and other crystals with few anions or none in our tests, it missed measured formation enthalpies by 0.05 eV per atom and volumes by 1.5% on average. Its competing phases and elements may have used any of our builds. Put on one zero, their energies agreed within 0.13 meV per atom in nine of ten, but about one magnetic run in fifty ended in another state."}, "notes": ["A learned potential took the relaxation's first steps, and DFT finished it. No distortion of lower symmetry was looked for, except any that an order of spins or orbitals brings, so the crystal may be unstable against one.", "The hull is built from a list of measured and predicted phases of these elements, in the same method. Most of those were relaxed by a learned potential and then loosely by DFT, which in a few left the potential's cell as it was.", "In our tests the cohesive energies of 22 transition metals missed by 0.4 eV per atom on average, and a compound carries its elements' errors in proportion.", "The states at the Fermi level are averaged over about 0.1 eV.", "A label such as Sc1 counts that element's sites, in the structure's order.", "The formation energy is relative to hcp Sc (ferromagnetic in r²SCAN, unlike the real metal; the moments lower that metal by about 40 meV per Sc atom), ω-Zr (lower in r²SCAN than its usual form) and fcc Cu.", "Our list of phases has no other structure of this formula, so none was compared."], "structure": {"cell": {"a": 3.252, "b": 4.692, "c": 19.6}, "sites": [["Sc", "2a", 0, 0, 0], ["Sc", "4j", 0.5, 0, 0.3821], ["Zr", "4i", 0, 0, 0.2279], ["Cu", "2c", 0.5, 0.5, 0], ["Cu", "4j", 0.5, 0, 0.1114]], "relaxed_in": "r²SCAN", "before_relaxation": {"source": "a calculated one from the Alexandria database", "space_group": "Immm", "cell": {"a": 3.259, "b": 4.717, "c": 19.759}, "sites": [["Sc", "2a", 0, 0, 0], ["Sc", "4j", 0.5, 0, 0.3811], ["Zr", "4i", 0, 0, 0.2285], ["Cu", "2c", 0.5, 0.5, 0], ["Cu", "4j", 0.5, 0, 0.1115]]}}, "values": {"formation_energy_eV_per_atom": -0.154, "energy_above_hull_meV_per_atom": 49, "cohesive_energy_eV_per_atom": 4.55, "band_gap_eV": 0.0, "states_at_fermi_level_per_eV_per_atom": 0.82, "unenhanced_sommerfeld_coefficient_mJ_per_K2_per_mol_of_atoms": 1.94, "density_g_per_cm3": 5.64, "volume_Å3_per_atom": 18.69, "magnetic_order": "none", "dimensions_of_bonding": 3, "is_polar": false, "nearest_neighbours_Å": {"Sc–Cu": 2.72, "Zr–Cu": 2.8}, "neighbours": {"Sc1": "8 Cu (4 at 2.72 and 4 at 2.85 Å) and 6 Sc (2 at 3.25 and 4 at 3.29 Å)", "Sc2": "6 Cu (2 at 2.83 and 4 at 2.86 Å), 4 Zr (2 at 3.19 and 2 at 3.43 Å) and 4 Sc (2 at 3.25 and 2 at 3.29 Å)", "Zr": "2 Cu at 2.80 Å, 6 Zr (4 at 2.98 and 2 at 3.25 Å) and 4 Sc (2 at 3.19 and 2 at 3.43 Å)", "Cu1": "8 Sc (4 at 2.83 and 4 at 2.85 Å) and 6 Cu (4 at 3.21 and 2 at 3.25 Å)", "Cu2": "6 Sc (2 at 2.72 and 4 at 2.86 Å), 2 Zr at 2.80 Å and 4 Cu (2 at 3.21 and 2 at 3.25 Å)"}, "lowest_mixture_of_other_formulas": [{"formula": "ScCu", "space_group": "Pm-3m", "share_of_atoms": 0.7, "formation_energy_eV_per_atom": -0.27, "structure_is_from": "the Materials Project"}, {"formula": "ScZr8", "space_group": "P6/mmm", "share_of_atoms": 0.225, "formation_energy_eV_per_atom": -0.02, "structure_is_by_analogy": true}, {"formula": "Zr2Cu", "space_group": "I4/mmm", "share_of_atoms": 0.075, "formation_energy_eV_per_atom": -0.128, "structure_is_from": "the Materials Project"}], "energy_above_that_mixture_meV_per_atom": 49}, "notes_on_the_results": {"notes": ["No lower state came from starting with parallel or opposed spins."]}, "run_times": {"relaxation_and_ground_state": ["The learned potential PET-MAD, first guess at the structure, which DFT may not use (8 atoms): 11 s on 4 vCPUs (Intel Xeon).", "r²SCAN single point, 8 runs (8 atoms): from 12 s (288 k-points, light settings) to 31 s (288 k-points, spin-polarised, light settings) on 4 vCPUs (AMD EPYC), summing to 2.7 min.", "r²SCAN single point, 4 runs (16 atoms, spin-polarised, light settings): from 14 s (120 k-points) to 20 s (144 k-points) on 16 vCPUs (AMD EPYC), summing to 71 s.", "r²SCAN relaxation (8 atoms, 336 k-points, 6 steps): 13 s on 16 vCPUs (AMD EPYC).", "r²SCAN single point with band energies (8 atoms, 336 k-points, bands at 286 k-points): 13 s on 16 vCPUs (AMD EPYC).", "Together these used 37 vCPU-minutes."]}}